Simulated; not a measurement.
{"formula": "PdPt3In4", "space_group": "R3", "property": "plasma frequency and Fermi velocity", "method": {"name": "r²SCAN", "program": "The DFT code and BoltzTraP2 26.3.1", "known_error": "In our tests on 28 metals, its plasma frequencies missed the measured ones by 13% in the median and were mostly too high, most of all in the magnets Fe and FeSn, at 1.7 and 2.6 times the measured."}, "notes": ["BoltzTraP2 interpolated the bands from 672 irreducible k-points. The sums over the Fermi surface are at 300 K, without spin–orbit coupling. The plasma frequency is Drude's, unscreened. All electrons are taken to have one mean free path λ, which isn't calculated. Correlations that make electrons heavier are left out."], "structure": {"cell": {"a": 7.4, "c": 9.077}, "sites": [["Pd", "3a", 0, 0, 0], ["Pt", "9b", 0.0327, 0.7622, 0.4676], ["In", "3a", 0, 0, 0.6917], ["In", "9b", 0.1036, 0.3944, 0.9048]], "relaxed_in": "r²SCAN", "starting_structure": "a calculated one from the Open Quantum Materials Database"}, "values": {"plasma_frequency_eV": 4.19, "rms_fermi_velocity_1e5_m_per_s": 6.63, "resistivity_times_mean_free_path_1e-16_ohm_m2": 19.4, "lowest_plasma_frequency_eV": 4.03, "highest_plasma_frequency_eV": 4.27, "resistivity_times_mean_free_path_along_best_axis_1e-16_ohm_m2": 18.7, "resistivity_times_mean_free_path_along_worst_axis_1e-16_ohm_m2": 20.8}, "ground_state": {"method": "r²SCAN", "program": "dft", "energy_above_hull_meV_per_atom": 67, "magnetic_order": "none"}, "notes_on_the_results": {"notes": ["The plasma frequency is 4.27 eV in the ab plane and 4.03 along c, with a root mean square of 4.19. On their own k-mesh, these sums have 0.27 states per eV and atom at the Fermi level.", "The resistivity times λ is 18.7 × 10⁻¹⁶ Ω m² in the ab plane and 20.8 along c, with a harmonic mean of 19.4."]}, "run_times": {"this_property": ["r²SCAN single point with band energies (8 atoms, 324 k-points, bands at 86 k-points): 29 s on 4 vCPUs (AMD EPYC).", "r²SCAN single point with band energies, 4 runs (8 atoms, 324 k-points): from 20 s (bands at 250 k-points) to 35 s (bands at 672 k-points) on 16 vCPUs (AMD EPYC), summing to 99 s.", "BoltzTraP2, band interpolation and Boltzmann transport, 3 runs (8 atoms, 4 bands): from 6 s (86 irreducible k-points) to 8 s (250 irreducible k-points) on 4 vCPUs (AMD EPYC), summing to 20 s.", "Together these used 30 vCPU-minutes."]}}